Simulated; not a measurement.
{"formula": "Eu2MnSi2O7", "space_group": "P-42_1m", "property": "lattice thermal conductivity", "of": {"temperature_K": 300}, "method": {"name": "the phonons' Boltzmann equation with three-phonon, four-phonon and isotope scattering but none by spins, and wave-like tunnelling between branches, on forces from r²SCAN+U", "program": "The DFT code, phono3py 4.13 and FourPhonon 1.3, with our own scripts for the force constants", "known_error": "In our test of r²SCAN near 300 K on 7 crystals with such strongly damped phonons, it was typically a factor of 1.4 from the measured value, and mostly too low. None of those was a metal or a magnet, or held hydrogen."}, "notes": ["The conductivity is a mean over directions, for the perfect lattice as it is at 0 K, whether or not that survives to this temperature.", "The force constants were fitted to the forces in 58 randomly displaced supercells, without the long-range forces of Born charges, for which the crystal's gap in r²SCAN+U is too narrow.", "The forces are those of the ferrimagnetic state that was calculated, at 0 K. Heat that the spins carry is left out, and so is their scattering of phonons. That scattering would lower the lattice's part, above all where the spins are disordered. In our test at 300 K, MnF₂, MnO and MnTe, and NiO and Fe₂O₃ with a U, came out at 0.7 to 1.4 times their measured conductivities, but Cr₂O₃ at 3.4 times.", "The strongest bonds set the cubic forces' share, which says little of a loosely held atom.", "The carriers' medians are weighted by the heat that each mode carries, and that of the free path needn't be the product of the other two. These medians follow whichever modes still carry the heat, so more scattering can raise them.", "Branches are counted from the lowest at each wavevector.", "The phonons' mesh has 225 wavevectors, and a listed mode's share of the heat is that of all its equivalent wavevectors together. The modes nearest Γ also stand for the longer waves that the mesh misses, so their shares, and those of the lowest frequencies, depend on the mesh.", "Tunnelling between branches is in the conductivity, and is left out of the shares of the heat and of the medians.", "An element's sites are numbered in the order in which the structure lists them.", "The heat capacity and the diffusivity too are the vibrations' alone.", "Wavevectors q are in the reciprocal axes of the conventional cell.", "The remaining notes are on the crystal's structure and ground state.", "r²SCAN can make the volume of a compound of divalent Eu 5% too small.", "r²SCAN puts europium's filled 4f states too high, so the real gap may be much wider than r²SCAN's.", "r²SCAN+U can choose the wrong magnetic order, or give one to a crystal that really has none."], "caution": "Some of these results are doubtful; see the notes after them.", "structure": {"cell": {"a": 8.128, "c": 5.141}, "sites": [["Eu", "4e", 0.1656, 0.6656, 0.4934], ["Mn", "2a", 0, 0, 0], ["Si", "4e", 0.3628, 0.8628, 0.0611], ["O", "2c", 0, 0.5, 0.8363], ["O", "4e", 0.3589, 0.8589, 0.7495], ["O", "8f", 0.0784, 0.1958, 0.79]], "relaxed_in": "r²SCAN+U (U = 1.7 eV on Mn)", "starting_structure": "a measured one from the Crystallography Open Database"}, "values": {"conductivity_W_per_m_K": 1.0, "conductivity_by_axis_W_per_m_K": {"a": 1.1, "b": 1.1, "c": 0.89}, "isotopically_pure_conductivity_W_per_m_K": 1.0, "conductivity_in_100_nm_grains_W_per_m_K": 0.88, "conductivity_by_axis_within_one_100_nm_grain_W_per_m_K": {"a": 0.94, "b": 0.94, "c": 0.77}, "frequency_below_which_heat_is_carried_in_100_nm_grains_cm-1": {"50%": 41, "90%": 222}, "percent_of_heat_by_the_lowest_three_branches_in_100_nm_grains": 68, "lattice_thermal_diffusivity_mm2_per_s": 0.49, "isochoric_heat_capacity_MJ_per_m3_K": 2.12, "heat_carriers": {"median_free_path_nm": 18, "median_speed_km_per_s": 2.4, "median_lifetime_ps": 6.0, "percent_of_heat_capacity_that_carries_half_the_heat": 0.32}, "frequency_below_which_heat_is_carried_cm-1": {"50%": 36, "90%": 162}, "percent_of_heat_by_frequency_cm-1": {"0 to 50": 71, "50 to 100": 12, "100 to 150": 6, "150 to 200": 3, "200 to 250": 2, "250 to 300": 1, "300 to 350": 1, "over 350": 4}, "percent_of_heat_by_branch": {"1": 21, "2": 38, "3": 16, "4": 1, "5": 1, "6": 1, "7 to 72": 22}, "modes_that_carry_the_most_heat": [{"branch": 2, "at": "q = (1/5, 0, 0)", "equivalent_wavevectors": 4, "frequency_cm-1": 24, "speed_km_per_s": 2.7, "lifetime_ps": 38, "percent_of_heat": 16.4}, {"branch": 1, "at": "q = (1/5, 0, 1/9)", "equivalent_wavevectors": 8, "frequency_cm-1": 28, "speed_km_per_s": 2.4, "lifetime_ps": 14, "percent_of_heat": 7.9}, {"branch": 2, "at": "q = (1/5, 0, 1/9)", "equivalent_wavevectors": 8, "frequency_cm-1": 30, "speed_km_per_s": 2.5, "lifetime_ps": 11, "percent_of_heat": 6.7}, {"branch": 3, "at": "q = (0, 0, 1/9)", "equivalent_wavevectors": 2, "frequency_cm-1": 36, "speed_km_per_s": 4.8, "lifetime_ps": 11, "percent_of_heat": 6.2}, {"branch": 3, "at": "q = (1/5, 0, 0)", "equivalent_wavevectors": 4, "frequency_cm-1": 39, "speed_km_per_s": 4.0, "lifetime_ps": 6.0, "percent_of_heat": 5.9}, {"branch": 2, "at": "q = (1/5, 1/5, 1/9)", "equivalent_wavevectors": 8, "frequency_cm-1": 36, "speed_km_per_s": 2.4, "lifetime_ps": 8.1, "percent_of_heat": 4.2}, {"branch": 1, "at": "q = (1/5, 0, 0)", "equivalent_wavevectors": 4, "frequency_cm-1": 20, "speed_km_per_s": 2.4, "lifetime_ps": 6.2, "percent_of_heat": 2.1}, {"branch": 1, "at": "q = (1/5, 1/5, 0)", "equivalent_wavevectors": 4, "frequency_cm-1": 26, "speed_km_per_s": 2.1, "lifetime_ps": 8.8, "percent_of_heat": 1.9}], "heat_capacity_weighted_anharmonic_linewidth_percent_of_frequency": 6.0, "cubic_forces_at_classical_thermal_displacements_percent_of_harmonic": 15, "four_phonon_percent_of_heat_carrying_phonons_scattering": 13, "tunnelling_percent_of_conductivity": 32}, "ground_state": {"method": "r²SCAN+U", "program": "dft", "energy_above_hull_meV_per_atom": 0, "magnetic_order": "ferrimagnetic"}, "notes_on_the_results": {"notes": ["The conductivity would be 12% higher without four-phonon scattering, and unchanged in the relaxation-time approximation.", "Our own correction for the longest sound waves, which phono3py's mesh samples poorly, gives 15% of the conductivity.", "The grains' walls are taken to scatter every phonon. The conductivity in grains includes 0.33 W/(m K) of tunnelling, which was calculated again with the walls' scattering added to the modes' widths. The values by axis within one grain include tunnelling.", "Tunnelling isn't calculated again for the mean values without four-phonon scattering and with one isotope of each element, but is held at 0.33 W/(m K).", "By the fitted force constants, the lowest optical mode at Γ is 57 cm⁻¹, moving the atoms mostly perpendicular to c, with 90% of its kinetic energy on Eu; and the lowest mode of the waves that double the cell, at X, is 45 cm⁻¹, with 61% of its kinetic energy on Eu and 22% on O (13% on O3). A mode can be low because its atoms are heavy, so these shares needn't show which atom is held most loosely.", "At 300 K its phonons are strongly damped. Heat then also shifts their frequencies, which is left out, and can change the value by a third or more.", "A separate calculation of its harmonic spectrum, by frozen waves, found no imaginary mode at its own wavevectors.", "The remaining notes are on the crystal's structure and ground state.", "The lowest calculated mixture of competing phases rests on the fitted energy of Mn, with which that metal's compounds are usually off by 0.1 eV for each of its atoms, and seldom by over 0.3. Alloys and other metal-rich compounds of Mn are left out in r²SCAN+U, and one of them might lower the mixture.", "Going by its formulas, the lowest mixture of competing phases holds more trivalent Eu than the crystal does. r²SCAN binds that ion too weakly, and so puts the crystal too low against that mixture."]}, "run_times": {"this_property": ["Drawing of randomly displaced supercells: 3 s on 4 vCPUs (AMD EPYC).", "r²SCAN+U single point, 62 runs (spin-polarised): from 69 s (72 atoms, 18 k-points) to 6.5 min (120 atoms, 3×3×3 k-mesh) on 16 vCPUs (AMD EPYC), summing to 2.7 h.", "phono3py and FourPhonon, phonon Boltzmann transport with three-phonon scattering and randomly sampled four-phonon processes, after a fit of force constants to given forces (24 atoms, 225 three-phonon q-points): 2.8 min on 16 vCPUs (AMD EPYC).", "Together these used 45 vCPU-hours."]}}